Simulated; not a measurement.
{"formula": "Pd14GaAl", "space_group": "P4/mmm", "property": "magnetic ground state among collinear orders", "method": {"name": "r²SCAN", "program": "dft", "known_error": "On metals with no moment on V to Ni or in an f shell in our tests, it told rightly whether a magnet has a net moment or is an antiferromagnet in 4 of 7, gave moments to 7 of 18 that have no magnetic order, and made weak magnets' moments several times too large. Its competing phases and elements may have used any of our builds. Put on one zero, their energies agreed within 0.13 meV per atom in nine of ten, but about one magnetic run in fifty ended in another state."}, "values": {"magnetic_order": "none", "kind_of_order_is_decided_in_this_method": true, "net_moment_μB_per_formula_unit": 0.0}, "structure": {"cell": {"a": 5.552, "c": 7.647}, "sites": [["Pd", "1a", 0, 0, 0], ["Pd", "1c", 0.5, 0.5, 0], ["Pd", "2e", 0, 0.5, 0.5], ["Pd", "2f", 0, 0.5, 0], ["Pd", "8r", 0.2506, 0.2506, 0.2582], ["Ga", "1b", 0, 0, 0.5], ["Al", "1d", 0.5, 0.5, 0.5]], "relaxed_in": "r²SCAN", "starting_structure": "a calculated one from the Alexandria database"}, "ground_state": {"method": "r²SCAN", "program": "dft", "energy_above_hull_meV_per_atom": 16}, "notes_on_the_results": {"notes": ["No lower state came from starting with parallel or opposed spins."]}}